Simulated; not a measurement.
{"formula": "AgI3O8", "space_group": "Pnc2", "property": "point defect", "of": {"defect": "Ca on Ag's site", "site": ["Ag", "2b", 0.5, 0, 0.028]}, "method": {"name": "r²SCAN supercell at one k-point, searched from several starting structures in PBEsol, relaxed in VASP, given its energies by single points in our DFT code, corrected for its size, and set against HSE06's band edges", "program": "VASP 6.6.1 for the supercells' structures, with our DFT code for their energies, our DFT code for the band edges and the permittivity, and pydefect 0.10.1 for the correction", "known_error": "Twenty donors' levels were 0.15 eV from measured ones on average, but the seven deeper than 0.1 eV were 0.4 off and the worst 1.4; formation energies were 0.5 eV off for Schottky and Frenkel pairs, nearly all in halides, and a like calculation of neutral oxygen vacancies was 0.8 eV off. All those tests but the oxygen vacancies' had VASP's energies for the supercells, and not our DFT code's. The cells weren't relaxed again in our DFT code, which would usually change the energies only slightly."}, "notes": ["Charges from +1 to −1 were calculated, in a supercell of 96 atoms whose images lie 11.6 Å apart. There, at one mean-value k-point, away from Γ, VASP relaxed twelve defect structures with PBEsol, and then, with r²SCAN, the best at each charge that the defect held. A relaxation stops, often at its first step in the second functional, once it is predicted to gain under 4 meV more in the first or 8 meV in the second, and that gain is counted. One that runs out of steps may have up to 50 meV left. The size correction (after Kumagai and Oba) uses a static permittivity of 8 to 22 by axis. Of two sites it is on the one that is lowest at a charge of +1, by 0.09 eV in PBEsol. Its other charges were started only there, and on another site its levels may differ.", "This Ca has its usual valence at a charge of +1, so at −1 the last electrons may be trapped on the host's atoms beside it. Only the nearest neighbours are listed, so longer bonds may be left out. HSE06 often makes so wide a gap too narrow, by a few tenths of an eV or, in the widest, by over 2 eV, so levels may lie further from one edge or both than is given, and one just inside the true gap may be missed. The edges' error also passes into the formation energies of charged states, and of those with a shallow or localised carrier.", "The remaining notes are on the crystal's structure and ground state.", "r²SCAN puts Cu's and Ag's filled d levels too high, so such a compound's gap is typically 0.8 to 1.5 eV too narrow, and can close.", "With spin–orbit coupling a gap in r²SCAN is usually too narrow, so it needn't be nearer the real one than the gap without."], "caution": "Some of these results are doubtful; see the notes after them.", "values": {"host_band_gap_eV": 3.73, "stable_charges": [1], "further_charges_may_be_stable": true, "transition_levels": [], "formation_energy_with_fermi_level_at_valence_band_top_eV": {"+1": -0.76}, "formation_energy_with_fermi_level_in_mid_gap_eV": 1.1, "growth_for_these_energies": {"chemical_potentials_from_elements_at_0_K_eV": {"Ca": -8.47, "Ag": -0.8}, "in_equilibrium_with": ["solid AgIO₃ from the Materials Project", "solid Ca(IO₃)₂ from the Materials Project"]}}, "structure": {"cell": {"a": 8.19, "b": 8.168, "c": 11.74}, "sites": [["Ag", "2a", 0, 0, 0], ["Ag", "2b", 0.5, 0, 0.028], ["I", "2a", 0, 0, 0.5731], ["I", "2b", 0.5, 0, 0.4507], ["I", "4c", 0.2542, 0.2192, 0.8221], ["I", "4c", 0.2717, 0.7445, 0.705], ["O", "4c", 0.0526, 0.1655, 0.67], ["O", "4c", 0.079, 0.2454, 0.4124], ["O", "4c", 0.2348, 0.5689, 0.6152], ["O", "4c", 0.2336, 0.5903, 0.0877], ["O", "4c", 0.2755, 0.0031, 0.8461], ["O", "4c", 0.3331, 0.5445, 0.8531], ["O", "4c", 0.4188, 0.2387, 0.4379], ["O", "4c", 0.4876, 0.7382, 0.1822]], "relaxed_in": "r²SCAN", "starting_structure": "a measured one from the Crystallography Open Database"}, "ground_state": {"method": "r²SCAN", "program": "our DFT code", "energy_above_hull_meV_per_atom": 0, "magnetic_order": "none"}, "notes_on_the_results": {"notes": ["Aligned by the mean electrostatic potential, HSE06's valence-band top lies 0.85 eV below r²SCAN's, and its conduction-band bottom 0.33 eV above r²SCAN's, whose gap is 2.55 eV with the supercell's settings. These values leave out spin–orbit coupling, which narrows the ground state's gap by 0.22 eV. Unless it is said below, a deep level stays put while those edges move, so its depth changes by that edge's shift.", "The formation energies and levels are from single points in our DFT code with r²SCAN, at the same k-point, on the structures that VASP relaxed: the perfect cell's and the defect's at charges of +1, 0 and −1. The elements' energies are our DFT code's too, as the chemical potentials are. The structures, the spins, the orbitals that decide which states count and the relaxation that follows a capture are VASP's. So are r²SCAN's own gap and band edges above.", "At a charge of +1, it has 8 O at 2.43 to 2.77 Å, where Ag had 8 O at 2.47 to 2.82 Å. At a charge of −1, it has 8 O at 2.38 to 2.64 Å, where Ag had 8 O at 2.47 to 2.82 Å, and 4 O atoms have moved 0.6 to 0.8 Å off their sites.", "By these energies the crystal can't form from I₂ and O₂ at 1000 K and 1 bar (−1.06 eV for I and −1.10 eV for O), so the growth that needs the least of those gases is taken, whether or not it is the best.", "The following capture's numbers are only for information, and aren't settled, since the energy of one of its two charges isn't. At a charge of −1 the defect can capture a hole from the valence-band top, which frees 2.11 eV. Its luminescence isn't settled, since with the atoms held the charge of 0 didn't stay on the defect, so these numbers are only for information. The atoms then move, by 5.8 amu^½ Å in mass-weighted distance, and give 0.86 eV to phonons, so the emission peaks at 1.25 eV. Of that relaxation, 0.22 eV is the correction for the cell's size, mostly for the ions' polarisation beyond it. The motion and its forces are only those within the cell. By the forces that set off that motion, the phonons' mean energy is 46 meV, and so the Huang–Rhys factor is 19. That makes the band 0.47 eV wide at half its height in the cold, and 0.56 eV at 300 K. The two states' parabolas cross 0.46 eV up, which is the classical barrier to capture without light. Any error in HSE06's gap passes into these energies. This capture is at the level (0/−1), 2.11 eV above the valence-band top and 1.61 eV below the conduction-band bottom. That isn't among the levels above, since the state at a charge of 0 misses being stable by 0.24 eV where it comes nearest. In that state, with one unpaired electron and 52% of the atoms' spin on one I, it has 8 O at 2.44 to 2.63 Å, where Ag had 8 O at 2.47 to 2.82 Å.", "At a charge of −1, but for the move of the conduction-band bottom to HSE06's, electrons are bound hardly more deeply than in the perfect crystal, if at all, and may lie on the host. So that charge isn't counted. Whether a charge more negative than +1 is stable isn't known, since that turns on an energy that this method can't give.", "These numbers aren't settled, and are only for information. With the Fermi level at the valence-band top, the formation energy came out at 1.84 eV at a charge of 0 and 3.96 eV at −1. Counted from the valence-band top, the runs put the level (+1/−1) at 2.36 eV.", "With the Fermi level less than 0.76 eV above the valence-band top its energy is below zero, so it would form until it had pushed the Fermi level back.", "The remaining notes are on the crystal's structure and ground state.", "The ground state's band edges weren't searched for again with spin–orbit coupling, so its gap with that may be too wide."]}, "run_times": {"this_property": ["Our DFT code, r²SCAN single point (48 atoms, 18 k-points): 40 s on 4 vCPUs (AMD EPYC).", "Our DFT code, HSE06 single point with band energies (48 atoms, 18 k-points, bands at 2 k-points): 9.1 min on 32 vCPUs (AMD EPYC).", "Our DFT code, r²SCAN single point with band energies (48 atoms, 24 k-points, bands at 4 k-points): 23 s on 16 vCPUs (AMD EPYC).", "Our DFT code, r²SCAN DFPT Γ-point phonons, permittivity and Born charges with their ground state (48 atoms, 24 k-points, further k-points of its own for the field's response): 8.5 min on 16 vCPUs (AMD EPYC).", "pydefect, finite-size charge corrections, 12 runs: 2 to 3 s each on 4 vCPUs (AMD EPYC), summing to 31 s.", "Our DFT code, r²SCAN single point, 4 runs (96 atoms, 1 k-point): from 49 s to 4.0 min (spin-polarised) on 4 vCPUs (Intel Xeon), summing to 8.7 min.", "Its runs, timed or not, include those on the perfect crystal, and any on an element, but not those behind its hull of competing phases."]}}